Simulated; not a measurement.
{"formula": "Zr2CuAu", "space_group": "Pmma", "property": "optical response and colour of a metal", "method": {"name": "r²SCAN", "program": "dft", "known_error": "In our tests on 21 metals, its reflectance near 633 nm missed the measured one by 4 percentage points in the median, but by 19 to 28 in copper, TiN and AuAl₂, and in an earlier test by 38 in VN."}, "notes": ["The spectrum is that of independent particles, without local fields or spin–orbit coupling. The free electrons' damping isn't calculated, but taken as 0.1 eV. The transitions between bands are smeared by 0.1 eV, and their lifetimes, which would smooth peaks and dips, are left out.", "A reflectance is a flat surface's at normal incidence, and the colour is that of its mirror reflection in daylight. They and ε are means over polarisations. The film is free-standing and has that mean ε, and the sunlight is AM1.5G. The sphere is far smaller than the wavelength, and a value for a range is a mean over photon energy. The dip is the lowest clear local minimum from 390 to 750 nm, and its place is only rough.", "r²SCAN puts the filled d bands of Cu and Au too high, so any transitions from them begin too low, in a true metal by some tenths of an eV.", "The lowest plasmon is taken as the first energy at which ε₁ rises through zero with an ε₂ under 2, or under 5 if that zero is sharp. The strongest peak of energy loss can lie far higher. Over 8 eV ε₁ often grazes zero, so the plasmon can be many eV wide, and another zero could have counted. Its energy hasn't been tested against measurement."], "structure": {"cell": {"a": 4.886, "b": 4.833, "c": 6.362}, "sites": [["Zr", "2e", 0.25, 0, 0.1526], ["Zr", "2f", 0.25, 0.5, 0.8448], ["Cu", "2e", 0.25, 0, 0.6104], ["Au", "2f", 0.25, 0.5, 0.3837]], "relaxed_in": "r²SCAN", "starting_structure": "a calculated one from the Open Quantum Materials Database"}, "values": {"unscreened_plasma_energy_of_free_electrons_eV": 4.31, "least_unscreened_plasma_energy_over_polarisations_eV": 3.91, "polarisation_of_plasmon_and_onset": "along a", "lowest_plasmon_eV": 13.64, "interband_onset_eV": null, "reflectance_percent": {"450 nm": 60, "550 nm": 57, "633 nm": 52, "650 nm": 51}, "permittivity_at_633_nm": {"ε1": 11, "ε2": 23}, "dip_in_reflectance": {"wavelength_nm": 700, "reflectance_percent": 50}, "interband_ε2": {"0.5 eV": 14, "0.75 eV": 12, "1 eV": 22, "1.25 eV": 26, "1.5 eV": 24, "2 eV": 24, "3 eV": 15, "5 eV": 9.6}, "colour_CIELAB": {"L*": 80, "a*": -2, "b*": -3, "C*": 4}, "sunlight_absorbed_by_an_opaque_piece_percent": 45, "daylight_through_a_10_nm_film_percent": 16, "width_of_hyperbolic_range_eV": 0.0, "absorption_of_a_small_sphere_in_water_um2_per_um3": {"400 to 700 nm": 11, "700 to 1350 nm": 4.7}, "mean_interband_ε2_from_800_to_2500_nm": 20}, "ground_state": {"method": "r²SCAN", "program": "dft", "energy_above_hull_meV_per_atom": 45, "magnetic_order": "none"}, "notes_on_the_results": {"notes": ["The free electrons' plasma energy is 4.31 eV (4.5 along a, 4.4 along b and 3.9 along c). The plasmon is given for light polarised along a, where the crystal conducts best. That polarisation's ε₁ first rises through zero at 0.79 eV, but with an ε₂ of 16 that is too damped to count as a plasmon. The lowest zero that is sharp, or has little loss, is the plasmon at 13.64 eV.", "Up to 8 eV, the mean ε₂ of the transitions between bands has local peaks of 26 at 1.3 eV and 28 at 2.2 eV. For light polarised along a, the ε₂ of the transitions between bands is already over 1 at 0.3 eV, the lowest energy that is looked at, so no onset is given. A clear window, in which it stays under 1 just above the plasmon, is looked for only where the plasmon lies under 5 eV.", "At 633 nm, depending on the polarisation, it reflects 54% along a, 49% along b and 51% along c, a contrast of 4 points by the unrounded values.", "The absorption of a small sphere of it in water has no strong, clear peak between 0.5 and 5 eV, but rises to 54 μm² per μm³ by 5 eV. The sphere's plasmon needs ε₁ near −3.5 and a small ε₂.", "From 3.63 eV to 4.29 eV, ε₁ is negative for one polarisation and positive for another, and that is the widest of several such stretches. But to count as hyperbolic it has to be larger in size than ε₂ in both, and no such range is 0.05 eV wide. Within that stretch it comes nearest at 4.00 eV, where ε is −3.6 + 8.8i along a, −3.7 + 9.3i along b and 2.4 + 12i along c."]}, "run_times": {"this_property": ["r²SCAN single point with independent-particle optics (8 atoms, 392 k-points, 196-point k-mesh for the optics, 128 bands, k·p interpolation between the k-points): 2.0 min on 4 vCPUs (Intel Xeon)."]}}